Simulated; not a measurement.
{"property": "binding of a point defect to a dislocation", "host": "GaAs", "host_structure": "zinc-blende", "dislocation": "perfect screw dislocation", "burgers_vector": "1/2⟨110⟩, 4.01 Å long", "line": "⟨110⟩", "form": "glide set, reconstructed with a double period, which in r²SCAN lies 0.04 eV/Å above the lowest form found", "defect": "Zn in place of Ga", "series": ["Substitutes for Ga, and its vacancy, at the perfect screw dislocation (glide set) in GaAs, by defect", "Zn in place of Ga at the dislocations of GaAs, by dislocation"], "definition": "The defect's energy in the perfect crystal less that at its best place found at the core, each over the same cell without it, so that a positive value means attraction. The defect is defined by the atoms added and removed, and may take any shape. The main value has the Fermi level at the middle of each method's own gap, and on each side the charge that HSE06 makes stable there, among those found. The cores' own bands keep their filling.", "cell": "A periodic cell of 576 atoms, 16.0 Å long along the line, has two straight dislocations of opposite sign. Each lies 20 Å from the nearest other, and the cell was strained to cancel its mean stress, except along the line. They were begun undissociated, and the cell is too small for widely split partials. One dislocation takes the defect.", "method": "Plane-wave PAW DFT in our DFT code, at 0 K, with no vibrations or spin–orbit coupling. Every run has a cutoff of 330 eV (the middle of its fade, and below the program's default for many elements), with our DFT code's larger frozen core for As, and Gaussian smearing of 0.01 eV. r²SCAN relaxed the structures, at its own lattice. The values in HSE06 and a dielectric-dependent r²SCAN hybrid (8.6% exact exchange, which is 1/ε∞ in r²SCAN) are single points on those. Each supercell's energy follows our DFT code's search for lower electronic states, magnetic ones included. The reference is a perfect supercell of 576 atoms with the same length along the line. Forces are under 0.02 eV/Å, at the k-point (¼, ¼, ¼). Charged cells have Kumagai and Oba's correction, with r²SCAN's static permittivity (a mean of 13.7), and the two cells are aligned by the potential at the atoms farthest from the cores. A charge counts only where our own test finds its carriers bound to the defect, and not spread through the cell or along a core. A carrier that only a hybrid's own relaxation would trap is missed.", "search": "At the core the learned potential PET-MAD made 63 relaxations, from unlike sites and from random leaps. At each charge of the main search another learned potential relaxed 43 starts. DFT relaxed 25 structures: the lowest of those and some sites picked for their strain or bonding, and at other charges its own lowest and some with a bond opened. The perfect crystal was searched likewise, with 4 in DFT.", "known_errors": "This kind of calculation missed its small check against measurements. In Si, r²SCAN binds neutral O 44% and neutral B 90% more strongly than measured, and neutral Au 53% more weakly, though measurements average over sites. A weaker check of sites, mostly against images of nitride alloys, passed with 9 of 10: in eight cases in GaN, AlN and diamond (four from one experiment) r²SCAN puts the solute on the observed side of the core, as its size alone would, and in GaN it picks the dislocation that gathers more Al, but not the one that gathers more Mg. Binding energies in other hosts, and the charge levels, are unchecked. In 15 repeats, a cell with 1.8 times the atoms changed r²SCAN's binding by 0.025 eV (3%) on average, and by up to 0.08 eV (20%) for a charged dopant in GaAs. In 5, a longer line changed it by 0.016 eV (1%) on average. In 29 random cases, two searches from different seeds, one twice as wide and neither with exchanges of atoms, gave main values within 0.05 eV in 25. For a vacancy and an interstitial in SiC they differed by 0.6 and 0.7 eV (19 and 66%). In 6 cases the energy at some charge differed by over 0.1 eV, so the other charges and the levels are less sure. On 67 bindings in 14 semiconductors, r²SCAN in VASP differed by 0.024 eV (2%) on average, and at most by 0.18 eV (43%), for Cu in InP. That leaves out five in which VASP ended in another spin state, and those in which it gave no value. In 58 tests of r²SCAN, PBEsol and RPBE on small cells, these settings gave forces within 0.5% of those at 600 eV with the default cores.", "charge": {"at_the_core": -1, "in_the_perfect_crystal": -1}, "binding_energy_eV": {"r²SCAN": 0.22, "HSE06": 0.26, "dielectric-dependent r²SCAN hybrid": 0.24}, "agreement": "All find attraction. They span 0.04 eV, or 17% of their mean size.", "by_charge": {"+3": {"r²SCAN at the core": "3 As at 2.35–2.38 Å, 0.0 μB, but not stable while the clean core is neutral, so the core itself may hold these carriers", "r²SCAN in the perfect crystal": "not calculated"}, "+2": {"r²SCAN at the core": "leaves holes in a band", "r²SCAN in the perfect crystal": "not calculated"}, "+1": {"r²SCAN at the core": "3 As at 2.35–2.37 Å, 0.0 μB", "r²SCAN in the perfect crystal": "leaves holes in a band"}, "0": {"r²SCAN at the core": "3 As at 2.36–2.37 Å, 1.0 μB", "r²SCAN in the perfect crystal": "leaves holes in a band"}, "−1": {"r²SCAN at the core": "4 As at 2.45–2.52 Å, 0.0 μB", "r²SCAN in the perfect crystal": "4 As at 2.43–2.44 Å, 0.0 μB", "binding_eV": {"r²SCAN": 0.22, "HSE06": 0.26}}, "−2": {"r²SCAN at the core": "changes the other dislocation's bonds, probably by passing carriers to it", "r²SCAN in the perfect crystal": "not calculated"}}, "charge_levels": {"about": "Transitions between the charges that count, in eV above the perfect crystal's valence edge, so with no shallow, hydrogen-like ones. HSE06 has only the charges that r²SCAN makes stable, or nearly so, in or near its gap, at the core or in the crystal. The core's are given only within the window in which the clean core stays neutral, as judged by the clean array's bands and by opening a bond to trap two carriers. Here it's narrowed by a deeper trap, which separate runs found by relaxing a guest's charged form without the guest.", "r²SCAN": {"crystal's_gap": 0.96, "in_the_perfect_crystal": "none found", "window": [0.14, 0.79], "at_the_core": {"+1/−1": 0.27}, "binding_eV_with_the_Fermi_level_at_the_window's_ends": [0.48, 0.22]}, "HSE06": {"crystal's_gap": 1.36, "in_the_perfect_crystal": "none found", "window": [0.17, 1.1], "at_the_core": {"+1/−1": 0.53}, "binding_eV_with_the_Fermi_level_at_the_window's_ends": [0.97, 0.26]}}, "by_place": {"about": "r²SCAN's binding at each unlike place that it relaxed, with the charge −1 there and in the perfect crystal.", "columns": ["x from the core's middle (Å)", "y", "the clean site's volume (% over the crystal's)", "nearest atoms", "binding (eV)"], "rows": [[0.5, -2.8, 5.7, "4 As at 2.45–2.52 Å", 0.22], [2.8, 0.5, 5.6, "4 As at 2.45–2.53 Å", 0.22], [-1.2, 0.8, 5.3, "3 As at 2.36–2.37 Å", 0.17], [-3.0, -2.7, 2.5, "4 As at 2.39–2.59 Å", 0.1], [0.5, -2.9, -0.2, "4 As at 2.41–2.49 Å", 0.09], [9.8, -9.3, 0.2, "4 As at 2.43–2.44 Å", 0.01, "between the dislocations"], [-1.0, 0.8, 5.5, "3 As + 1 Ga at 2.40–2.58 Å", -0.07], [-1.1, 0.7, 5.3, "3 As + 1 Ga at 2.40–2.57 Å", -0.08], [-4.4, 0.6, -3.1, "4 As at 2.39–2.48 Å", -0.11], [-1.1, 0.8, 5.3, "3 As at 2.35–2.40 Å", -0.16]]}, "structures_in_r²SCAN": {"about": "Of the main states. Atoms are given in Å from the guest, with z along the line, and at the core y normal to {111}. The crystal's nearest neighbours are 2.45 Å apart. A Löwdin charge depends on its basis, and suits only a comparison of the two places.", "clean_core": {"period_ang": 8.02, "in_8.02_ang_of_line": {"rings_of_3_4_5_or_7_atoms": {"5": 4, "7": 8}, "atoms_without_their_four_usual_neighbours": {"As bonded to 1 As and 3 Ga": 2, "Ga bonded to 3 As and 1 Ga": 2}}, "shortest_and_longest_bonds_ang": {"Ga–As": [2.39, 2.62], "As–As": [2.59, 2.59], "Ga–Ga": [2.61, 2.61]}, "least_and_greatest_bond_angle_deg": [91, 127]}, "at_the_core": {"ang_from_the_core's_middle": 2.8, "clean_site's_Voronoi_volume_percent_over_the_crystal's": 5.7, "clean_site's_neighbours": {"As": 4}, "electron's_potential_energy_at_the_clean_site_over_the_far_atoms'_eV": -0.15, "nearest_atoms": "4 As at 2.45–2.52 Å", "ang_off_its_site": 0.01, "host_atoms_that_moved_over_0.3_bonds": 0, "Lowdin_charge_e": 1.24, "moment_added_to_the_cell_muB": 0.0, "charge_correction_eV": 0.05, "atoms": ["Zn 0.00 0.00 0.00", "As 1.11 -0.76 -2.05", "As 1.26 -0.95 1.90", "As -2.28 -0.70 -0.80", "As 0.10 2.31 1.00", "Ga -3.55 0.13 1.04", "Ga 0.03 -0.12 3.78", "Ga -1.49 3.52 -0.41", "Ga 3.43 -0.04 -1.79", "Ga -2.33 -3.15 -0.61", "Ga 1.22 -3.35 1.84", "As -2.32 -0.74 3.20", "Ga 1.16 -3.21 -2.18", "Ga 2.30 3.27 0.72", "Ga 3.50 -0.07 2.24", "Ga 0.03 -0.13 -4.20", "As 0.10 2.32 3.56", "As 3.31 2.41 -1.44"]}, "in_the_perfect_crystal": {"nearest_atoms": "4 As at 2.43–2.44 Å", "ang_off_its_site": 0.0, "host_atoms_that_moved_over_0.3_bonds": 0, "Lowdin_charge_e": 1.26, "moment_added_to_the_cell_muB": 0.0, "charge_correction_eV": 0.06, "atoms": ["Zn 0.00 0.00 0.00", "As 1.15 -0.81 1.99", "As 1.15 -0.81 -1.99", "As 0.00 2.44 0.00", "As -2.30 -0.81 0.00", "Ga 0.02 -0.02 3.99", "Ga 3.44 -0.02 2.01", "Ga 1.16 -3.24 2.01", "Ga 0.02 -0.02 -3.99", "Ga 2.28 3.27 0.00", "Ga -1.14 3.27 1.97", "Ga -2.33 -3.24 0.00", "Ga -3.47 -0.02 1.97", "Ga 3.44 -0.02 -2.02", "Ga 1.16 -3.24 -2.02", "Ga -1.14 3.27 -1.98", "Ga -3.47 -0.02 -1.98"]}}, "run_times": ["r²SCAN relaxation of the host alone in the dipole's cell, with a search for lower electronic states, in our DFT code (576 atoms): 50 s on one H100.", "a search of a defect's sites and shapes, with the learned potential PET-MAD, 2 runs (576 atoms): 152 to 158 s each on 16 vCPUs (Intel Xeon).", "r²SCAN relaxation of the defect in the dipole's cell, with a search for lower electronic states, in our DFT code, 25 runs (576 atoms): 47 to 161 s each on one H100.", "relaxations with a learned potential, and not DFT, 9 runs (576 atoms): 2 to 7 s each on one shared H100.", "r²SCAN relaxation of the host after the guest has left, in the dipole's cell, with a search for lower electronic states, in our DFT code, 3 runs (576 atoms): 61 to 81 s each on one H100.", "HSE06 single point of the defect in the dipole's cell, with a search for lower electronic states, in our DFT code, 4 runs (576 atoms): 96 to 101 s each on one H100.", "HSE06 single point of the host alone in the dipole's cell, with a search for lower electronic states, in our DFT code (576 atoms): 85 s on one H200.", "r²SCAN relaxation of carriers that the clean core traps, in the dipole's cell, with a search for lower electronic states, in our DFT code, 3 runs (576 atoms): 52 to 392 s each on one H200.", "HSE06 single point of carriers that the clean core traps, in the dipole's cell, with a search for lower electronic states, in our DFT code, 2 runs (576 atoms): 87 to 94 s each on one H200.", "r²SCAN relaxation of carriers that the clean core traps, in the dipole's cell, with a search for lower electronic states, in our DFT code (576 atoms): 57 s on one H100.", "dielectric-dependent r²SCAN hybrid single point of the defect in the dipole's cell, with a search for lower electronic states, in our DFT code (576 atoms): 127 s on one H100.", "dielectric-dependent r²SCAN hybrid single point of the host alone in the dipole's cell, with a search for lower electronic states, in our DFT code (576 atoms): 117 s on one H200.", "r²SCAN relaxation of the host alone in the perfect supercell, with a search for lower electronic states, in our DFT code (576 atoms): 41 s on one H100.", "r²SCAN relaxation of the defect in the perfect supercell, with a search for lower electronic states, in our DFT code, 4 runs (576 atoms): 44 to 91 s each on one H100.", "HSE06 single point of the defect in the perfect supercell, with a search for lower electronic states, in our DFT code (576 atoms): 99 s on one H100.", "HSE06 single point of the host alone in the perfect supercell, with a search for lower electronic states, in our DFT code (576 atoms): 87 s on one H200.", "dielectric-dependent r²SCAN hybrid single point of the defect in the perfect supercell, with a search for lower electronic states, in our DFT code (576 atoms): 128 s on one H100.", "dielectric-dependent r²SCAN hybrid single point of the host alone in the perfect supercell, with a search for lower electronic states, in our DFT code (576 atoms): 114 s on one H200."]}